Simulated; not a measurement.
{"formula": "C4H6CuO6", "space_group": "P2_1/c", "property": "magnetic ordering temperature, exchange couplings and magnons", "method": {"name": "r²SCAN+rVV10 fit to collinear orders' energies, with a classical Monte Carlo", "program": "The DFT code and UppASD 6.0.2", "known_error": "Our tests had too few crystals with such spins to give its error."}, "notes": ["These values belong to the calculated collinear order, which may well not be the real one, and another order would have others.", "The couplings are from the energies of collinear orders, with the relaxed crystal held. 17 runs were made, in cells of up to 68 atoms. The k-meshes have 16 to 36 points.", "This fit gave KCuF₃ five times its measured temperature, so with spins on Cu its temperatures may be far too high.", "The Curie–Weiss temperature is much rougher than an ordering temperature, and can have the wrong sign where couplings compete.", "A coupling's neighbours are the number of such pairs that an atom of its first site has, on average.", "With the same couplings, quantum spins S would have mean-field and Curie–Weiss temperatures (S + 1)/S times as large as these classical ones.", "The remaining notes are on the crystal's structure and ground state.", "r²SCAN binds monovalent Cu in oxides too weakly against divalent Cu and the metal, by about 0.1 eV for each Cu atom in our test against measurement. So it makes Cu₂O unstable against CuO and Cu, though the real one is stable.", "Without a U, the gap in r²SCAN+rVV10 of a compound with moments on an open d shell can be several times too narrow.", "r²SCAN+rVV10 can choose the wrong magnetic order, or give one to a crystal that really has none."], "caution": "Some of these results are doubtful; see the notes after them.", "values": {"curie_temperature_K": 7.1, "mean_field_temperature_K": 13, "curie_weiss_temperature_K": 13, "model_keeps_the_order": true, "magnon_bandwidth_meV": 14, "spin_wave_stiffness_meV_Å2": 14, "exchange_stiffness_pJ_per_m": 0.04, "mean_spins_with_what_they_induce_μB": {"Cu": 1.0}, "chief_couplings": [{"pair": "Cu–Cu", "distance_Å": 5.81, "neighbours": 4, "J_meV": 0.84}, {"pair": "Cu–Cu", "distance_Å": 6.39, "neighbours": 4, "J_meV": 0.01}]}, "structure": {"cell": {"a": 5.1, "b": 6.603, "c": 9.568, "beta": 112.81}, "sites": [["Cu", "2a", 0, 0, 0], ["H", "4e", 0.199, -0.0087, 0.4196], ["H", "4e", 0.3284, 0.195, 0.3418], ["H", "4e", 0.459, 0.1964, 0.0821], ["C", "4e", 0.1172, 0.7059, 0.2085], ["C", "4e", 0.184, 0.1543, 0.3971], ["O", "4e", 0.2265, 0.6181, 0.3338], ["O", "4e", 0.2483, 0.66, 0.6651], ["O", "4e", 0.2512, 0.2366, 0.0357]], "relaxed_in": "r²SCAN+rVV10", "starting_structure": "a measured one from the Crystallography Open Database"}, "ground_state": {"method": "r²SCAN+rVV10", "program": "dft", "energy_above_hull_meV_per_atom": 152, "magnetic_order": "ferromagnetic", "kind_of_order_is_decided_in_this_method": false}, "notes_on_the_results": {"notes": ["They are fitted to E = −Σ J e·e over pairs of unit vectors, so a positive J favours parallel spins. There are 6 couplings, out to 8.9 Å, which take in those of longer bonds. Of the couplings, 4 are too small to tell from none, and taken as none. The fit has no separate term for 2 bonds within that reach. The fit misses the energies by 0.02 meV per spin, where those energies span 3.4 meV per spin.", "All of one atom's couplings add up to: Cu +3.42 meV.", "In the model this order is stable against every small turn, so no spiral, canting or other order lies lower.", "In one direction its order has next to no stiffness, since its layers or chains are hardly coupled or since couplings cancel, and a lone layer or chain of such spins never quite orders. So the Monte Carlo's figure is only an estimate: the temperature at which the order spreads across the finite sample that was simulated, or across one of its layers. Whether and where the real crystal orders would depend on its anisotropy and on quantum fluctuations, which are left out.", "The magnons are from linear spin-wave theory without anisotropy. Their stiffness is the geometric mean of three principal values that run from 0.95 to 78 meV Å².", "The remaining notes are on the crystal's structure and ground state.", "Its volume ends 10% smaller and its cell's b ends 10% shorter than in the measured structure from which it began. The calculation leaves out thermal and zero-point expansion.", "The magnetic order is undecided, since the lowest states are too close to rank with confidence.", "The gap depends on the order: in r²SCAN+rVV10 and on the same k-points, another state, with opposed spins and no net moment, has a gap that is 0.06 eV wider."]}, "run_times": {"this_property": ["r²SCAN+rVV10 single point, 17 runs (spin-polarised): from 10 s (34 atoms, 36 k-points) to 31 s (68 atoms, 3×3×3 k-mesh) on 16 vCPUs, summing to 4.8 min.", "UppASD, classical Heisenberg Monte Carlo temperature scan with the model's ground state and spin waves (2 spins and 8 couplings per cell, supercells of some thousands of spins): 27 s on 16 vCPUs (AMD EPYC).", "Together these used 85 vCPU-minutes."]}}